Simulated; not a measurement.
{"formula": "Ba3Lu4O9", "space_group": "R3", "property": "point defect", "of": {"defect": "Zr on Lu's site", "site": ["Lu", "3a", 0, 0, 0.2987]}, "method": {"name": "DD-RSH-CAM supercell at one k-point, with the atoms relaxed from where r²SCAN left them after a search in PBEsol, and corrected for its size", "program": "VASP 6.6.1, with our DFT code for the band gap and the permittivities, and pydefect 0.10.1 for the correction", "known_error": "Seventeen donors' levels were 0.19 eV from measured ones on average, but the six deeper than 0.1 eV were 0.4 off and the worst 1.7; those tests had no relaxation in the hybrid."}, "notes": ["Only the nearest neighbours are listed, so longer bonds may be left out. An element's sites are numbered in the order in which the structure lists them.", "In our tests on nine oxides of Zn, Cd or main-group metals, DD-RSH-CAM's gap was always wider than the measured one, by 0.7 eV on average. So this gap may be too wide, and levels may lie nearer one edge or both than is given.", "The remaining notes are on the crystal's structure and ground state.", "The gap in r²SCAN is typically 20 to 30% too narrow, by our tests."], "caution": "Some of these results are doubtful; see the notes after them.", "structure": {"cell": {"a": 5.999, "c": 24.866}, "sites": [["Ba", "3a", 0, 0, 0], ["Ba", "3a", 0, 0, 0.1617], ["Ba", "3a", 0, 0, 0.5829], ["Lu", "3a", 0, 0, 0.2987], ["Lu", "3a", 0, 0, 0.4233], ["Lu", "3a", 0, 0, 0.7373], ["Lu", "3a", 0, 0, 0.8623], ["O", "9b", 0.0009, 0.5412, 0.5808], ["O", "9b", 0.0137, 0.443, 0.0247], ["O", "9b", 0.1134, 0.7646, 0.4683]], "relaxed_in": "r²SCAN", "starting_structure": "a calculated one from the Materials Project"}, "values": {"host_band_gap_eV": 6.42, "stable_charges": [1, 0], "further_charges_may_be_stable": true, "transition_levels": [{"charges": "+1/0", "above_valence_band_eV": 5.5, "below_conduction_band_eV": 0.92}], "capture_of_a_carrier": {"charge_before": 0, "captures": "hole", "zero_phonon_line_eV": 5.5, "relaxation_energy_eV": 0.84, "mean_phonon_energy_meV": 45, "huang_rhys_factor": 18.6, "classical_barrier_to_nonradiative_capture_eV": 6.49, "emission_peak_if_radiative_eV": 4.67, "emission_width_at_300_K_eV": 0.55}}, "ground_state": {"method": "r²SCAN", "program": "our DFT code", "energy_above_hull_meV_per_atom": 0, "magnetic_order": "none"}, "notes_on_the_results": {"notes": ["Charges from +1 to −1 were calculated, in a supercell of 64 atoms whose images lie 10.8 Å apart. There, at one mean-value k-point, away from Γ, VASP relaxed 38 defect structures with PBEsol, and then, with r²SCAN, the best at each charge that the defect held. A relaxation stops, often at its first step in the second functional, once it is predicted to gain under 4 meV more in the first or 8 meV in the second, and that gain is counted. One that runs out of steps may have up to 50 meV left. The size correction (after Kumagai and Oba) uses a static permittivity of 19 to 45 by axis. Each of three sites of Lu had its own search through the charges. The numbers here are for the site Lu1, on which the defect costs least in r²SCAN, to within 0.05 eV, at a charge of 0. Of the four sites that Lu has, only three were calculated.", "VASP then relaxed the perfect cell and three of the defect's structures in DD-RSH-CAM, on the same lattice. The perfect cell's atoms moved by up to 0.03 Å, which gained 0.07 eV, and the defect's structures were given the same moves beforehand. The valence-band top is the perfect cell's highest level, moved by r²SCAN's step from its k-point to the true top. The gap of 6.42 eV is DD-RSH-CAM's by our DFT code on r²SCAN's structure, plus the 0.13 eV by which relaxing widened it at the cell's k-point. DD-RSH-CAM's share of exact exchange falls from 100% at short range to 25% at long range, which is the inverse of the crystal's electronic permittivity, and is half way between at 0.3 Å.", "With r²SCAN, VASP also ran the states that are stable or nearly so in a larger supercell, of 176 atoms whose images lie 15.0 Å apart, but not every run there finished and came to rest. So they all keep the first cell's energies.", "As the Fermi level rises through the gap, the defect's charge goes from +1 to 0. (+1/0) lies 5.50 eV above the valence-band top and 0.92 eV below the conduction-band bottom. No negative state was found to be stable in the gap (but no starting structure put a second electron into the first one's distortion).", "Counting from the valence-band top, the study from r²SCAN's energies, in HSE06's gap of 5.0 eV, has (+1/0) at 4.42 eV. That puts (+1/0) 0.57 eV below HSE06's conduction-band bottom. That study's energy at a charge of 0 isn't plain r²SCAN's, whose self-interaction tends to spread a carrier. The trapped electron's energy is taken from its orbital, as calculated in the same structure without that carrier. Not all of that study's levels are settled.", "At a charge of +1, it has 6 O at 2.06 to 2.15 Å, where Lu had 6 O at 2.17 to 2.25 Å. At a charge of 0, with one unpaired electron and 53% of the atoms' spin on two Ba, it has 6 O at 2.05 to 2.15 Å, where Lu had 6 O at 2.17 to 2.25 Å.", "The defect's own relaxation in DD-RSH-CAM gained 0.03 eV at +1 and 0.04 eV at 0. With self-interaction taken out, the study in r²SCAN traps an electron 0.57 eV from the conduction-band bottom, at a charge of 0. Methods can differ by half an eV or more on such a carrier, even on one structure.", "At a charge of 0 the defect can capture a hole from the valence-band top, which frees 5.50 eV. The atoms then move, by 2.9 amu^½ Å in mass-weighted distance, and give 0.84 eV to phonons, so the emission peaks at 4.67 eV. Of that relaxation, 0.29 eV is the correction for the cell's size, mostly for the ions' polarisation beyond it. The motion and its forces are only those within the cell. By the forces that set off that motion, the phonons' mean energy is 45 meV, and so the Huang–Rhys factor is 19. That makes the band 0.46 eV wide at half its height in the cold, and 0.55 eV at 300 K. The two states' parabolas cross 6.5 eV up, which is the classical barrier to capture without light. Any error in DD-RSH-CAM's gap passes into these energies. Stiff modes rule the phonons' mean energy, so the Huang–Rhys factor is a lower bound. This isn't the light of a transition within Zr's own d or f shells, which wasn't calculated. This hybrid's light wasn't checked against measurement.", "Where Zr has a partly filled d or f shell, its levels are less sure, since its starting structures and spins come from semilocal functionals, and a hybrid too can misplace such a shell. At a charge of −1 the extra electrons spread widely from each of the search's usual starting structures that settled in PBEsol, whose conduction band lies too low. So four distorted starting structures were relaxed again at a k-point where that band lies 0.06 eV higher. None gave a settled structure with those electrons localised in the gap. A DX centre isn't ruled out.", "The levels on the other sites are only for information, and are from r²SCAN's energies, counted from HSE06's valence-band top. On Lu4 it costs 0.04 eV more in mid-gap, and has (+1/0) at 4.43 eV. On Lu2 it costs 0.15 eV more in mid-gap, and has (+1/0) at 4.25 eV; (0/−1) unsettled at 4.91 eV."]}, "run_times": {"this_property": ["Our DFT code, r²SCAN DFPT permittivity and Born charges with their ground state (16 atoms, 49 k-points, further k-points of its own for the field's response): 17 s on 16 vCPUs (AMD EPYC).", "Our DFT code, RPA@r²SCAN dielectric matrix at one q-point with its ground state (16 atoms, 4 k-points, 1,078 empty bands, 150 eV screening cutoff): 29 s on 16 vCPUs (AMD EPYC).", "Our DFT code, DD-RSH-CAM single point (16 atoms, 25 k-points): 64 s on 16 vCPUs (AMD EPYC).", "Our DFT code, DD-RSH-CAM's screened stand-in single point with band energies (16 atoms, 25 k-points, bands at 5 k-points): 2.5 min on 16 vCPUs (AMD EPYC).", "Our DFT code, r²SCAN single point (16 atoms, 49 k-points): 20 s on 4 vCPUs (Intel Xeon Platinum 8124M).", "Our DFT code, HSE06 single point with band energies (16 atoms, 25 k-points, bands at 5 k-points): 68 s on 16 vCPUs (AMD EPYC).", "Our DFT code, r²SCAN single point with band energies (16 atoms, 81 k-points, bands at 4 k-points): 38 s on 4 vCPUs (Intel Xeon Platinum 8175M).", "Our DFT code, r²SCAN DFPT Γ-point phonons, permittivity and Born charges with their ground state (16 atoms, 49 k-points, further k-points of its own for the field's response): 44 s on 16 vCPUs (AMD EPYC).", "pydefect, finite-size charge corrections, 56 runs: 2 to 4 s each on 4 vCPUs, summing to 2.5 min.", "Its runs, timed or not, include those on the perfect crystal, and the semilocal search for the defect's structures."]}}